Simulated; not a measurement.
{"property": "capture of carriers at a defect's level", "host": "α-Al₂O₃", "formula": "Al2O3", "space_group": "R-3c", "defect": "Br on a site of O", "symbol": "Br_O", "level": "(+4/+3)", "series": ["Capture at the levels of Br_O in α-Al₂O₃", "Capture at the (+4/+3) level of Br_O in α-Al₂O₃, alone and with a neighbouring defect", "Capture at the (+4/+3) level of defects on a site of O in α-Al₂O₃", "Capture at the (+4/+3) level of Br on an anion's site, in several hosts"], "method": "Every value is calculated by DFT, and not measured, in our plane-wave PAW DFT code. Each is under its method's name: the screened hybrid HSE06; DD-r²SCAN, which is r²SCAN with a share of 1/ε∞ = 0.322 of unscreened exact exchange; the middle-range hybrid HISS; or plain r²SCAN, whose gap is too narrow. The cell has 190 sites, on r²SCAN's lattice, with one mean-value k-point and smooth cutoffs centred on 510 eV (HSE06 and HISS) and 540 eV (DD-r²SCAN and r²SCAN). Each charge's start came from a search of many sites, shapes and spins in r²SCAN and HSE06. HSE06 relaxed those starts. To find two states that a downhill path joins, one charge's structure is then given the other charge and relaxed. Each method relaxed both states at those spins, and followed each along the line through the minima, with closed shells kept unpolarised. Lower electronic states were searched for at both minima's structures, and not at the other points. The points take a looser SCF tolerance than the default, which moved a test's energy by under 0.2 meV. Where the carrier leaves its orbital on the defect, the difference of the two curves is extended as a straight line. Levels have Kumagai and Oba's correction (Phys. Rev. B 89, 195205), and count from that method's own band edges. The ions beyond the cell are added, as a second vibration that a point charge displaces, to the relaxation energies, Huang–Rhys factors, light, barriers and cross-sections. Cross-sections follow Alkauskas, Yan and Van de Walle (Phys. Rev. B 90, 075202), on each method's anharmonic curves. All take HSE06's electron–phonon coupling with the bands within 26 meV of the edge, uncorrected for the cell's charge, and a point charge's Sommerfeld factor at HSE06's harmonic mean mass. That analysis is by our own code. There is no spin–orbit coupling, dispersion term, vibrational entropy or narrowing of the gap by vibrations.", "lab_check": {"result": "This kind missed most of the marks that were set before it was compared with measurements. Only its levels passed. The figures are HSE06's, mostly for Si, Ge and GaN, and no gate oxide or silicon nitride was checked.", "levels": "Passed in HSE06 and DD-r²SCAN, and missed in the other two. 55 of 57 were found, and missed by 0.13 eV on average (10% of the gap), and by up to 0.67. DD-r²SCAN's missed by 0.13, HISS's by 0.18 and r²SCAN's by 0.28. Differences within a host missed by 0.14 eV, which is 90% of their mean size, though those over 0.2 eV had the right sign in 93% of pairs. The only three in oxides (Ga₂O₃ and ZnO) were all about 0.4 eV too shallow (34 to 71% of their depth). HSE06's gaps of GaN and AlN are 8% too narrow, and the other hybrids' 5 to 16% too wide. Oxides' gaps may be further off.", "relaxation_energies": "Missed. 20 were too large by 0.17 eV on average (53% of the measured mean), as an offset and not a factor, and the other hybrids' were larger still. In GaN about 0.07 eV of that comes from how the measured ones are defined. Changes within a host were good to 28%, and those over 0.1 eV had the right sign in 96% of pairs. Ten phonon energies were 37% too low, largely as they leave out the ions beyond the cell.", "light": "Missed. All 16 energies were too low, by 0.45 eV on average (17%; DD-r²SCAN's missed by 12% and HISS's by 11%) and by up to 1.3 in ZnO, though changes over 0.2 eV within a host all had the right sign. Ten widths in GaN were within 11% on average, but their order was unreliable.", "cross_sections": "Missed badly. 30 of 44 got a value. The 16 that release under three times their relaxation energy were off by a median factor of 10, and by up to 10⁵. The other 14 were off by a median factor of about 6,000, and by up to 10¹⁰ or more, nearly all too low, as were all 7 at attractive centres.", "barriers": "Missed. The cross-sections' own had a value for only 11, which missed by 0.02 eV on average, or as much as their size. Of the 16 classical barriers on the curves, 8 were under 0.1 eV, and the rest were 0.12 to 2.3 eV. So a high barrier or a small cross-section here doesn't show that the real capture is slow."}, "known_error": "A random sample, of 69 levels of 25 defects, was repeated in HSE06 in a cell about twice as large, at one k-point. In gaps over 2 eV the levels moved by 0.3% of the gap on average, the relaxation energies by 1.5% of their mean and the barriers by 5% of theirs. In narrower gaps those were 1.3%, 7% and 27%, the last mostly in a few cases. Cross-sections typically moved under twofold, but at worst by over 10⁵ (in Ge). By the later, fuller set of those repeats, about one in nine distances between the minima, and one in seven Huang–Rhys factors, moved by 10% or more. Searching 26 crossings in all coordinates changed their barriers by about 20% of their mean, and lowered 5 by over 0.1 eV. In a small cell, VASP's HSE06 repeated 172 sums of the two relaxation energies to 0.3% of their mean in the wider gaps, and to 0.5% in the narrower. In one more it ended in another electronic state, and was 55% higher. A barrier that rests on an extended curve is rough. Searching 47 defects again, with three times the random moves, found a state that was over 0.1 eV lower at 5 of their 154 stable charges (3%), all in oxides.", "definitions": "Q is the mass-weighted distance along the straight line from the higher charge's minimum (x = 0) to the lower's (x = 1). A charge's relaxation energy is its energy at the other's structure above its own minimum. Its phonon energy is from the cell's curvature along Q about that minimum, and its Huang–Rhys factor counts the phonons in its relaxation. A barrier on the curves is the least classical energy at which the two states meet, with the carrier at its band's edge. Tunnelling or a crossing off the line can make a real activation energy far lower, and a repulsive centre's field adds to it. Marcus's is (released − λ)²/4λ, for the mean relaxation energy λ, where the two are within twofold. A capture is inverted if it releases more than the final charge's relaxation energy. Light's energies are vertical ones, between the level and that band's edge. They're given where they lie in the gap and both charges keep the carrier on the defect, and don't show that it glows. A width is at half height, for a Gaussian. It takes one vibration along the line for all those in the cell, and so is narrower than they would give wherever soft and stiff ones both take part. A cross-section is for direct capture by many phonons alone, into one final structure, and is the coefficient over √(3kT/m), with the density-of-states mass. It leaves out capture through excited or hydrogen-like states, other vibrations, Auger capture and light, so a real one can be far larger. The carrier is taken to be in its band, though many oxides trap holes by themselves. A host's atom between the sites, with an empty site beside it, has sometimes just swung aside by about 1 Å, with its bonds whole. A small v is a vacancy.", "notes_with_values_in_HSE06_unless_they_name_another_method": ["Some of these results are doubtful; see the notes after them."], "band_gap_eV": {"HSE06": 8.11, "DD-r²SCAN": 10.15, "HISS": 9.45, "r²SCAN": 7.15}, "level_above_valence_band_eV": {"HSE06": 1.43, "DD-r²SCAN": 2.27, "HISS": 2.05, "r²SCAN": 0.47}, "distance_between_the_minima_u½Å": {"HSE06": 3.5, "DD-r²SCAN": 4.4, "HISS": 3.8, "r²SCAN": 3.49}, "longest_move_of_an_atom_Å": {"HSE06": 0.36, "DD-r²SCAN": 0.46, "HISS": 0.39, "r²SCAN": 0.36}, "part_of_each_relaxation_energy_from_ions_beyond_the_cell_eV": 0.39, "states": [{"charge": 4, "net_spin_μB": 1, "structure_in_HSE06": "One Al lies between the sites, with 6 O at 1.80 to 2.08 Å and 1 Br at 2.78 Å. One Al lies between the sites, with 6 O at 1.79 to 2.10 Å. One Br lies between the sites, with 2 O at 1.75 to 2.12 Å and 3 Al at 2.67 to 2.89 Å. A 4-fold site of O is empty, 3.17 Å from the Al, 3.15 Å from the Al and 1.05 Å from the Br. A 6-fold site of Al is empty, 1.49 Å from the Al, 4.12 Å from the Al and 1.33 Å from the Br. A 6-fold site of Al is empty, 4.14 Å from the Al, 1.47 Å from the Al and 1.46 Å from the Br.", "relaxation_energy_eV": {"HSE06": 2.11, "DD-r²SCAN": 2.35, "HISS": 2.48, "r²SCAN": 1.62}, "phonon_energy_meV": {"HSE06": 47, "DD-r²SCAN": 48, "HISS": 50, "r²SCAN": 43}, "Huang_Rhys_factor": {"HSE06": 40.0, "DD-r²SCAN": 44.0, "HISS": 45.0, "r²SCAN": 32.0}}, {"charge": 3, "net_spin_μB": 2, "structure_in_HSE06": "One Al lies between the sites, with 6 O at 1.78 to 2.13 Å and 1 Br at 2.86 Å. One Al lies between the sites, with 6 O at 1.78 to 2.13 Å and 1 Br at 2.87 Å. One Br lies 0.69 Å from a 4-fold site of O, with 6 O at 2.20 to 2.74 Å and 4 Al at 2.47 to 2.87 Å. A 6-fold site of Al is empty, 1.44 Å from the Al, 4.09 Å from the Al and 1.53 Å from the Br. A 6-fold site of Al is empty, 4.09 Å from the Al, 1.44 Å from the Al and 1.53 Å from the Br. The two empty sites are 2.65 Å apart.", "relaxation_energy_eV": {"HSE06": 2.28, "DD-r²SCAN": 2.52, "HISS": 2.47, "r²SCAN": 2.17}, "phonon_energy_meV": {"HSE06": 31, "DD-r²SCAN": 26, "HISS": 29, "r²SCAN": 31}, "Huang_Rhys_factor": {"HSE06": 64.0, "DD-r²SCAN": 86.0, "HISS": 75.0, "r²SCAN": 62.0}}], "electron_capture": {"reaction": "Br_O(+4) + e⁻ → Br_O(+3)", "centre": "attractive", "energy_released_eV": {"HSE06": 6.69, "DD-r²SCAN": 7.88, "HISS": 7.4, "r²SCAN": 6.68}, "barrier_on_the_curves_eV": {"HSE06": "over 2.5", "DD-r²SCAN": "over 2.5", "HISS": "over 2.5", "r²SCAN": "over 2.5"}, "Marcus's_barrier_eV": {"HSE06": 2.3, "DD-r²SCAN": "over 2.5", "HISS": 2.44, "r²SCAN": "over 2.5"}, "emitted_light_eV": {"HSE06": 4.41, "DD-r²SCAN": 5.35, "HISS": 4.92, "r²SCAN": 4.51}, "its_width_at_0_K_eV": {"HSE06": 0.79, "DD-r²SCAN": 0.8, "HISS": 0.81, "r²SCAN": 0.79}, "doubts_on_the_cross_section": "An attractive centre often captures much faster through its hydrogen-like states.", "direct_multiphonon_cross_section_at_300_K_cm²": {"HSE06": "under 1e-24", "DD-r²SCAN": "under 1e-24", "HISS": "under 1e-24", "r²SCAN": "under 1e-24"}, "in_HSE06": {"coupling_eV_per_u½Å": 0.055, "coupling_taken_at": "Br_O(+3)", "Sommerfeld_factor_at_300_K": 40.0}}, "hole_capture": {"reaction": "Br_O(+3) + h⁺ → Br_O(+4)", "centre": "repulsive", "energy_released_eV": {"HSE06": 1.43, "DD-r²SCAN": 2.27, "HISS": 2.05, "r²SCAN": 0.47}, "barrier_on_the_curves_eV": {"HSE06": 0.08, "DD-r²SCAN": 0.0, "HISS": 0.03}, "Marcus's_barrier_eV": {"HSE06": 0.07, "DD-r²SCAN": 0.0, "HISS": 0.02, "r²SCAN": 0.27}, "absorbed_light_that_frees_the_carrier_eV": {"HSE06": 3.7, "DD-r²SCAN": 4.8, "HISS": 4.52, "r²SCAN": 2.64}, "doubts_on_the_cross_section": "A point charge overstates the repulsion of so heavy or weakly screened a carrier.", "direct_multiphonon_cross_section_at_300_K_cm²": {"HSE06": 2.6e-24, "DD-r²SCAN": 8e-23, "HISS": 1.5e-23, "r²SCAN": "under 1e-24"}, "its_range_among_the_hybrids_in_decades": 1.5, "in_HSE06": {"coupling_eV_per_u½Å": 0.0051, "coupling_taken_at": "Br_O(+4)", "Sommerfeld_factor_at_300_K": 5e-08, "coefficient_at_300_K_cm³_per_s": 2.1e-17, "cross_section_cm²": {"150 K": "under 1e-24", "450 K": 4.1e-23}, "its_activation_energy_near_300_K_eV": 0.19}}, "agreement_between_methods": {"the_level_lies": {"in the gap's lower half": "HSE06, DD-r²SCAN, HISS and r²SCAN"}, "the_lower_barrier_on_the_curves_is": {"the hole's": "HSE06, DD-r²SCAN, HISS and r²SCAN"}, "the_electron's_capture_is": {"inverted": "HSE06, DD-r²SCAN, HISS and r²SCAN"}, "the_hole's_capture_is": {"not inverted": "HSE06, DD-r²SCAN, HISS and r²SCAN"}, "range_of_λ_among_the_hybrids_as_percent_of_its_mean": 12}, "atoms_in_HSE06": {"orbital_that_takes_the_carrier": "By Löwdin's projections at x = 0.5 and one k-point, which can make like atoms differ, it has 39% on O1 (mostly p), 38% on Br1 (mostly p) and 6% on Al4 (mostly p), and 1% on the half of the atoms that is furthest from the defect.", "bonds_and_near_distances_that_change_most_Å_from_+4_to_+3": ["O1–Br1 1.746 → 2.201", "Al4–Br1 2.890 → 2.469", "Al3–Br1 2.670 → 2.472", "Al5–O1 1.923 → 1.796", "Al6–Br1 2.939 → 3.039", "O12–Br1 2.123 → 2.203"], "columns": "atom | place at x = 0, in Å from the defect's middle | move to x = 1, in Å | moments at x = 0 and 1, in μB | Bader charges likewise", "nearest_atoms": ["Al1 | -0.16 -0.26 -2.80 | 0.00 -0.01 0.05 | 0.00 0.01 | 2.58 2.58", "Al2 | -0.18 -0.25 2.81 | 0.01 -0.01 -0.04 | 0.00 0.01 | 2.58 2.58", "Br1 | 0.13 0.04 -0.05 | 0.07 0.35 0.06 | 0.27 0.54 | 0.51 -0.25", "O1 | 0.70 -1.61 0.03 | 0.00 -0.15 0.04 | 0.01 0.53 | -1.17 -1.19", "O2 | -1.09 -1.67 2.21 | -0.01 -0.01 0.01 | 0.00 0.00 | -1.72 -1.72", "O3 | -0.92 -1.77 -2.19 | -0.01 -0.01 -0.01 | 0.00 0.00 | -1.72 -1.72", "O4 | -1.10 1.17 -2.22 | -0.02 0.00 -0.03 | 0.00 0.01 | -1.72 -1.72", "O5 | 1.53 -0.36 2.24 | 0.01 -0.02 0.03 | 0.00 0.01 | -1.71 -1.72", "O6 | -0.95 1.29 2.25 | -0.03 -0.01 0.05 | 0.00 0.01 | -1.72 -1.72", "O7 | 1.58 -0.18 -2.26 | 0.00 -0.01 -0.01 | 0.01 0.01 | -1.72 -1.72", "O8 | -1.68 -0.19 4.22 | -0.02 -0.01 0.03 | 0.00 0.00 | -1.73 -1.73", "O9 | 0.54 1.09 -4.21 | 0.00 0.00 -0.01 | 0.00 0.00 | -1.73 -1.73", "O10 | -1.68 -0.34 -4.20 | -0.02 -0.01 -0.01 | 0.00 0.00 | -1.73 -1.73", "O11 | 0.65 1.02 4.23 | 0.01 -0.01 0.01 | 0.00 0.00 | -1.73 -1.73", "Al3 | 2.41 1.10 -0.97 | -0.04 -0.02 0.01 | 0.04 0.05 | 2.56 2.57", "O12 | -1.96 -0.29 -0.03 | 0.07 0.03 -0.01 | 0.53 0.53 | -1.18 -1.19", "Al4 | -0.28 2.69 1.03 | 0.00 -0.08 -0.05 | 0.00 0.05 | 2.57 2.56", "Al5 | -0.21 -3.03 -0.89 | 0.01 0.03 0.03 | 0.00 0.02 | 2.59 2.59", "Al6 | 2.31 -1.66 0.94 | -0.05 0.00 -0.03 | 0.01 0.01 | 2.59 2.59"]}, "curves_in_HSE06": {"columns": "x | Q in u½Å | the cell's energy in eV above its own minimum, of Br_O(+4) | of Br_O(+3). Brackets mark a point that the curve leaves out, as one charge's electrons are changing their state there or before it, and a dash one that wasn't obtained.", "points": ["-0.71 | -2.50 | 2.648 | 7.509", "-0.56 | -1.95 | 1.441 | 5.724", "-0.39 | -1.37 | 0.634 | 4.241", "-0.23 | -0.82 | 0.207 | 3.137", "0.00 | 0.00 | 0.000 | 1.884", "0.25 | 0.88 | 0.172 | 0.973", "0.50 | 1.75 | 0.591 | 0.401", "0.75 | 2.63 | 1.139 | 0.094", "1.00 | 3.50 | 1.717 | 0.000", "1.30 | 4.56 | 2.242 | 0.127", "1.66 | 5.81 | 2.899 | 0.615", "1.98 | 6.92 | 3.815 | 1.452", "2.26 | 7.92 | 5.047 | 2.666"]}, "host_crystal": {"primitive_cell_Å": ["-4.7596 0.0000 0.0000", "2.3798 -4.1219 0.0000", "-2.3798 1.3740 4.3321"], "supercell_matrix": [[-2, -3, -1], [0, 2, -1], [3, 0, -1]], "nearest_image_Å": 12.7, "means_over_directions_in_r²SCAN": {"optical_permittivity": 3.1, "static_permittivity": 10.1, "mean_longitudinal_optical_phonon_meV": 108}, "masses_of_one_band_and_valley_in_HSE06": {"electron": {"density_of_states": 0.38, "harmonic_mean": 0.38}, "hole": {"density_of_states": 2.1, "harmonic_mean": 0.9}}}, "notes_on_the_results": {"notes_with_values_in_HSE06_unless_they_name_another_method": ["In Br_O(+4), Br has left its site.", "Br_O(+4) is never the lowest charge (a negative U), by at least 0.27 eV: +5 and +1 are equal at 0.93 eV from the valence band's edge.", "This Br_O(+3) lies 0.04 eV above the lowest that was found at that charge. The level between the two charges' lowest states is at 1.39 eV from the valence band's edge.", "Br_O(+3) is never the lowest charge (a negative U), by at least 0.73 eV: +5 and +1 are equal at 0.93 eV from the valence band's edge.", "In the search for starts Br_O(+3) had another spin within 0.1 eV, so its spin is undecided.", "At the other charge's structure Br_O(+3) has a lower electronic state than the one whose values are given: by 0.28 eV in r²SCAN (net spin 0 μB).", "In HSE06, DD-r²SCAN, HISS and r²SCAN the charge correction of Br_O(+4) is large or fits poorly, so the level is less sure."]}, "run_times": ["HSE06 relaxation and search for lower electronic states in our DFT code, 3 runs (190 atoms): 19 to 23 s each on one H200.", "HSE06 in our DFT code: both charges' relaxations, the points of both curves, and the searches for lower electronic states (190 atoms): 219 s on one H200.", "HSE06 relaxation of the perfect supercell, and band edges in the primitive cell, in our DFT code (190 atoms): 22 s on one H200.", "HSE06 electron–phonon couplings with the band edges in our DFT code (190 atoms): 127 s on one H200.", "DD-r²SCAN in our DFT code: both charges' relaxations, the points of both curves, and the searches for lower electronic states (190 atoms): 282 s on one H200.", "DD-r²SCAN relaxation of the perfect supercell, and band edges in the primitive cell, in our DFT code (190 atoms): 14 s on one H200.", "HISS in our DFT code: both charges' relaxations, the points of both curves, and the searches for lower electronic states (190 atoms): 333 s on one H200.", "HISS relaxation of the perfect supercell, and band edges in the primitive cell, in our DFT code (190 atoms): 28 s on one H200.", "r²SCAN in our DFT code: both charges' relaxations, the points of both curves, and the searches for lower electronic states (190 atoms): 661 s on 32 vCPUs (AMD EPYC).", "r²SCAN relaxation of the perfect supercell, and band edges in the primitive cell, in our DFT code (190 atoms): 12 s on 32 vCPUs (AMD EPYC)."]}